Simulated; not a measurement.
{"property": "capture of carriers at a defect's level", "host": "zinc-blende CdTe", "formula": "CdTe", "space_group": "F-43m", "defect": "Ir on a site of Cd", "symbol": "Ir_Cd", "level": "(+2/+1)", "series": ["Capture at the levels of Ir_Cd in zinc-blende CdTe", "Capture at the (+2/+1) level of Ir_Cd in zinc-blende CdTe, alone and with a neighbouring defect", "Capture at the (+2/+1) level of defects on a site of Cd in zinc-blende CdTe", "Capture at the (+2/+1) level of Ir on a cation's site, in several hosts"], "method": "Every value is calculated by DFT, and not measured, in our plane-wave PAW DFT code. Each is under its method's name: the screened hybrid HSE06; DD-r²SCAN, which is r²SCAN with a share of 1/ε∞ = 0.133 of unscreened exact exchange; the middle-range hybrid HISS; or plain r²SCAN, whose gap is too narrow. The cell has 216 sites, on r²SCAN's lattice, with one mean-value k-point and smooth cutoffs centred on 330 eV (HSE06 and HISS) and 570 eV (DD-r²SCAN and r²SCAN). The defect's runs and the band edges take large frozen cores for Cd and Te. Each charge's start came from a search of many sites, shapes and spins in r²SCAN and HSE06. HSE06 relaxed those starts. To find two states that a downhill path joins, one charge's structure is then given the other charge and relaxed. Each method relaxed both states at those spins, and followed each along the line through the minima, with closed shells kept unpolarised. Lower electronic states were searched for at both minima's structures, and not at the other points. The points take a looser SCF tolerance than the default, which moved a test's energy by under 0.2 meV. Where the carrier leaves its orbital on the defect, the difference of the two curves is extended as a straight line. Levels have Kumagai and Oba's correction (Phys. Rev. B 89, 195205), and count from that method's own band edges. The ions beyond the cell are added, as a second vibration that a point charge displaces, to the relaxation energies, Huang–Rhys factors, light, barriers and cross-sections. Cross-sections follow Alkauskas, Yan and Van de Walle (Phys. Rev. B 90, 075202), on each method's anharmonic curves. All take HSE06's electron–phonon coupling with the bands within 26 meV of the edge, uncorrected for the cell's charge, and a point charge's Sommerfeld factor at HSE06's harmonic mean mass. That analysis is by our own code. There is no spin–orbit coupling, dispersion term, vibrational entropy or narrowing of the gap by vibrations.", "lab_check": {"result": "This kind missed most of the marks that were set before it was compared with measurements. Only its levels passed. The figures are HSE06's, mostly for Si, Ge and GaN, and no gate oxide or silicon nitride was checked.", "levels": "Passed in HSE06 and DD-r²SCAN, and missed in the other two. 55 of 57 were found, and missed by 0.13 eV on average (10% of the gap), and by up to 0.67. DD-r²SCAN's missed by 0.13, HISS's by 0.18 and r²SCAN's by 0.28. Differences within a host missed by 0.14 eV, which is 90% of their mean size, though those over 0.2 eV had the right sign in 93% of pairs. The only three in oxides (Ga₂O₃ and ZnO) were all about 0.4 eV too shallow (34 to 71% of their depth). HSE06's gaps of GaN and AlN are 8% too narrow, and the other hybrids' 5 to 16% too wide. Oxides' gaps may be further off.", "relaxation_energies": "Missed. 20 were too large by 0.17 eV on average (53% of the measured mean), as an offset and not a factor, and the other hybrids' were larger still. In GaN about 0.07 eV of that comes from how the measured ones are defined. Changes within a host were good to 28%, and those over 0.1 eV had the right sign in 96% of pairs. Ten phonon energies were 37% too low, largely as they leave out the ions beyond the cell.", "light": "Missed. All 16 energies were too low, by 0.45 eV on average (17%; DD-r²SCAN's missed by 12% and HISS's by 11%) and by up to 1.3 in ZnO, though changes over 0.2 eV within a host all had the right sign. Ten widths in GaN were within 11% on average, but their order was unreliable.", "cross_sections": "Missed badly. 30 of 44 got a value. The 16 that release under three times their relaxation energy were off by a median factor of 10, and by up to 10⁵. The other 14 were off by a median factor of about 6,000, and by up to 10¹⁰ or more, nearly all too low, as were all 7 at attractive centres.", "barriers": "Missed. The cross-sections' own had a value for only 11, which missed by 0.02 eV on average, or as much as their size. Of the 16 classical barriers on the curves, 8 were under 0.1 eV, and the rest were 0.12 to 2.3 eV. So a high barrier or a small cross-section here doesn't show that the real capture is slow."}, "known_error": "A random sample, of 69 levels of 25 defects, was repeated in HSE06 in a cell about twice as large, at one k-point. In gaps over 2 eV the levels moved by 0.3% of the gap on average, the relaxation energies by 1.5% of their mean and the barriers by 5% of theirs. In narrower gaps those were 1.3%, 7% and 27%, the last mostly in a few cases. Cross-sections typically moved under twofold, but at worst by over 10⁵ (in Ge). By the later, fuller set of those repeats, about one in nine distances between the minima, and one in seven Huang–Rhys factors, moved by 10% or more. Searching 26 crossings in all coordinates changed their barriers by about 20% of their mean, and lowered 5 by over 0.1 eV. In a small cell, VASP's HSE06 repeated 172 sums of the two relaxation energies to 0.3% of their mean in the wider gaps, and to 0.5% in the narrower. In one more it ended in another electronic state, and was 55% higher. A barrier that rests on an extended curve is rough. Searching 47 defects again, with three times the random moves, found a state that was over 0.1 eV lower at 5 of their 154 stable charges (3%), all in oxides.", "definitions": "Q is the mass-weighted distance along the straight line from the higher charge's minimum (x = 0) to the lower's (x = 1). A charge's relaxation energy is its energy at the other's structure above its own minimum. Its phonon energy is from the cell's curvature along Q about that minimum, and its Huang–Rhys factor counts the phonons in its relaxation. A barrier on the curves is the least classical energy at which the two states meet, with the carrier at its band's edge. Tunnelling or a crossing off the line can make a real activation energy far lower, and a repulsive centre's field adds to it. Marcus's is (released − λ)²/4λ, for the mean relaxation energy λ, where the two are within twofold. A capture is inverted if it releases more than the final charge's relaxation energy. Light's energies are vertical ones, between the level and that band's edge. They're given where they lie in the gap and both charges keep the carrier on the defect, and don't show that it glows. A width is at half height, for a Gaussian. It takes one vibration along the line for all those in the cell, and so is narrower than they would give wherever soft and stiff ones both take part. A cross-section is for direct capture by many phonons alone, into one final structure, and is the coefficient over √(3kT/m), with the density-of-states mass. It leaves out capture through excited or hydrogen-like states, other vibrations, Auger capture and light, so a real one can be far larger. The carrier is taken to be in its band, though many oxides trap holes by themselves. A host's atom between the sites, with an empty site beside it, has sometimes just swung aside by about 1 Å, with its bonds whole. A small v is a vacancy.", "notes_with_values_in_HSE06_unless_they_name_another_method": ["Some of these results are doubtful; see the notes after them."], "band_gap_eV": {"HSE06": 1.51, "DD-r²SCAN": 1.8, "HISS": 1.85, "r²SCAN": 1.17}, "level_above_valence_band_eV": {"HSE06": 0.09, "DD-r²SCAN": 0.19, "HISS": 0.05, "r²SCAN": 0.03}, "distance_between_the_minima_u½Å": {"HSE06": 4.88, "DD-r²SCAN": 4.93, "HISS": 4.99, "r²SCAN": 5.83}, "longest_move_of_an_atom_Å": {"HSE06": 0.16, "DD-r²SCAN": 0.16, "HISS": 0.17, "r²SCAN": 0.17}, "part_of_each_relaxation_energy_from_ions_beyond_the_cell_eV": 0.04, "states": [{"charge": 2, "net_spin_μB": 1, "structure_in_HSE06": "One Ir lies on a 4-fold site of Cd, with 4 Te at 2.55 to 2.57 Å.", "relaxation_energy_eV": {"HSE06": 0.21, "DD-r²SCAN": 0.21, "HISS": 0.26, "r²SCAN": 0.15}, "phonon_energy_meV": {"HSE06": 8, "DD-r²SCAN": 8, "HISS": 9, "r²SCAN": 5}, "Huang_Rhys_factor": {"HSE06": 24.0, "DD-r²SCAN": 24.0, "HISS": 27.0, "r²SCAN": 23.0}}, {"charge": 1, "net_spin_μB": 2, "structure_in_HSE06": "One Ir lies on a 4-fold site of Cd, with 4 Te at 2.59 to 2.61 Å.", "relaxation_energy_eV": {"HSE06": 0.25, "DD-r²SCAN": 0.24, "HISS": 0.3, "r²SCAN": 0.18}, "phonon_energy_meV": {"HSE06": 9, "DD-r²SCAN": 9, "HISS": 10, "r²SCAN": 6}, "Huang_Rhys_factor": {"HSE06": 26.0, "DD-r²SCAN": 26.0, "HISS": 29.0, "r²SCAN": 24.0}}], "electron_capture": {"reaction": "Ir_Cd(+2) + e⁻ → Ir_Cd(+1)", "centre": "attractive", "energy_released_eV": {"HSE06": 1.42, "DD-r²SCAN": 1.61, "HISS": 1.8, "r²SCAN": 1.14}, "barrier_rests_on_an_extended_curve_in": "HSE06, DD-r²SCAN, HISS and r²SCAN", "barrier_on_the_curves_eV": {"HSE06": 1.24, "DD-r²SCAN": 1.98, "HISS": 1.65, "r²SCAN": 1.45}, "Marcus's_barrier_eV": {"HSE06": 1.54, "DD-r²SCAN": 2.09, "HISS": 2.08, "r²SCAN": 1.44}, "emitted_light_eV": {"HSE06": 1.17, "DD-r²SCAN": 1.37, "HISS": 1.5, "r²SCAN": 0.96}, "its_width_at_0_K_eV": {"HSE06": 0.12, "DD-r²SCAN": 0.11, "HISS": 0.13, "r²SCAN": 0.09}, "doubts_on_the_cross_section": "In HSE06 the capture releases over three times its relaxation energy, where one vibration gives far too little, and other routes usually take over. The coupling along the line is very weak, as it is where symmetry forbids it, so other vibrations, or a band just past the edge, may carry the capture. The coupling is that of one of several orbitals of nearly the same energy, so the carrier's own may differ. An attractive centre often captures much faster through its hydrogen-like states.", "direct_multiphonon_cross_section_at_300_K_cm²": {"HSE06": "under 1e-24", "DD-r²SCAN": "under 1e-24", "HISS": "under 1e-24", "r²SCAN": "under 1e-24"}, "in_HSE06": {"coupling_eV_per_u½Å": 0.0, "coupling_taken_at": "Ir_Cd(+1)", "Sommerfeld_factor_at_300_K": 9.5}}, "hole_capture": {"reaction": "Ir_Cd(+1) + h⁺ → Ir_Cd(+2)", "centre": "repulsive", "energy_released_eV": {"HSE06": 0.09, "DD-r²SCAN": 0.19, "HISS": 0.05, "r²SCAN": 0.03}, "barrier_on_the_curves_eV": {"HSE06": 0.02, "DD-r²SCAN": 0.0, "HISS": 0.05, "r²SCAN": 0.03}, "Marcus's_barrier_eV": {"HSE06": 0.02, "DD-r²SCAN": 0.0, "HISS": 0.05, "r²SCAN": 0.03}, "absorbed_light_that_frees_the_carrier_eV": {"HSE06": 0.34, "DD-r²SCAN": 0.43, "HISS": 0.35, "r²SCAN": 0.21}, "direct_multiphonon_cross_section_at_300_K_cm²": {"HSE06": 3.6e-16, "DD-r²SCAN": 1.2e-15, "HISS": 8.7e-17, "r²SCAN": 3.8e-16}, "its_range_among_the_hybrids_in_decades": 1.1, "in_HSE06": {"coupling_eV_per_u½Å": 0.0082, "coupling_taken_at": "Ir_Cd(+2)", "Sommerfeld_factor_at_300_K": 0.038, "coefficient_at_300_K_cm³_per_s": 4.7e-09, "cross_section_cm²": {"150 K": 1e-16, "450 K": 5.5e-16}, "its_activation_energy_near_300_K_eV": 0.03}}, "agreement_between_methods": {"the_level_lies": {"in the gap's lower half": "HSE06, DD-r²SCAN, HISS and r²SCAN"}, "the_lower_barrier_on_the_curves_is": {"the hole's": "HSE06, DD-r²SCAN, HISS and r²SCAN"}, "the_electron's_capture_is": {"inverted": "HSE06, DD-r²SCAN, HISS and r²SCAN"}, "the_hole's_capture_is": {"not inverted": "HSE06, DD-r²SCAN, HISS and r²SCAN"}, "range_of_λ_among_the_hybrids_as_percent_of_its_mean": 20}, "atoms_in_HSE06": {"orbital_that_takes_the_carrier": "By Löwdin's projections at x = 0.5 and one k-point, which can make like atoms differ, it has 32% on Ir1 (mostly d), 18% on Te1 (mostly p) and 18% on Te2 (mostly p), and 5% on the half of the atoms that is furthest from the defect.", "bonds_and_near_distances_that_change_most_Å_from_+2_to_+1": ["Cd4–Te1 3.001 → 2.902", "Cd3–Te2 3.001 → 2.902", "Cd1–Te4 2.981 → 2.919", "Cd5–Te2 2.993 → 2.931", "Cd6–Te1 2.992 → 2.931", "Cd2–Te4 2.980 → 2.919"], "columns": "atom | place at x = 0, in Å from the defect's middle | move to x = 1, in Å | moments at x = 0 and 1, in μB | Bader charges likewise", "nearest_atoms": ["Ir1 | 0.00 0.00 0.00 | 0.11 -0.01 0.01 | 0.47 1.10 | -0.25 -0.18", "Te1 | 1.54 1.42 1.46 | -0.04 0.11 0.12 | 0.05 0.14 | -0.24 -0.35", "Te2 | 1.54 -1.47 -1.41 | -0.04 -0.11 -0.12 | 0.05 0.14 | -0.24 -0.35", "Te3 | -1.29 -1.57 1.56 | 0.01 0.01 0.00 | 0.09 0.12 | -0.30 -0.33", "Te4 | -1.33 1.56 -1.55 | 0.02 -0.02 0.01 | 0.13 0.15 | -0.34 -0.37", "Cd1 | -3.16 -0.04 -3.27 | 0.07 0.02 0.04 | 0.00 0.01 | 0.62 0.62", "Cd2 | -3.16 3.28 0.05 | 0.07 -0.04 -0.03 | 0.00 0.01 | 0.62 0.62", "Cd3 | 0.02 -3.28 -3.26 | 0.01 -0.05 -0.06 | 0.00 0.02 | 0.62 0.61", "Cd4 | 0.02 3.26 3.28 | 0.01 0.05 0.05 | 0.00 0.02 | 0.62 0.61", "Cd5 | 3.34 0.06 -3.25 | -0.05 -0.06 0.02 | 0.01 0.01 | 0.62 0.62", "Cd6 | 3.35 3.25 -0.06 | -0.05 -0.02 0.06 | 0.01 0.01 | 0.62 0.62"]}, "curves_in_HSE06": {"columns": "x | Q in u½Å | the cell's energy in eV above its own minimum, of Ir_Cd(+2) | of Ir_Cd(+1). Brackets mark a point that the curve leaves out, as one charge's electrons are changing their state there or before it, and a dash one that wasn't obtained.", "points": ["-3.94 | -19.21 | 2.647 | –", "-2.90 | -14.13 | 1.404 | –", "-1.87 | -9.15 | 0.593 | –", "-0.90 | -4.37 | 0.138 | (0.538)", "0.00 | 0.00 | 0.000 | 0.205", "0.25 | 1.22 | 0.011 | 0.117", "0.50 | 2.44 | 0.044 | 0.052", "0.75 | 3.66 | 0.098 | 0.013", "1.00 | 4.88 | 0.173 | 0.000", "1.81 | 8.85 | (0.499) | 0.148", "2.63 | 12.82 | – | 0.612", "3.44 | 16.77 | – | 1.405", "4.29 | 20.94 | – | 2.494"]}, "host_crystal": {"primitive_cell_Å": ["3.2787 -3.2787 0.0000", "-3.2787 0.0000 -3.2787", "3.2787 3.2787 0.0000"], "supercell_matrix": [[-3, -6, -3], [-3, 0, 3], [-3, 0, -3]], "nearest_image_Å": 19.7, "means_over_directions_in_r²SCAN": {"optical_permittivity": 7.52, "static_permittivity": 10.7, "mean_longitudinal_optical_phonon_meV": 20}, "masses_of_one_band_and_valley_in_HSE06": {"electron": {"density_of_states": 0.097, "harmonic_mean": 0.097}, "hole": {"density_of_states": 0.79, "harmonic_mean": 0.22}}}, "notes_on_the_results": {"notes_with_values_in_HSE06_unless_they_name_another_method": ["In the search for starts Ir_Cd(+1) had another spin within 0.1 eV, so its spin is undecided."]}, "run_times": ["HSE06 relaxation and search for lower electronic states in our DFT code, 3 runs (216 atoms): 73 to 90 s each on one H100.", "HSE06 in our DFT code: both charges' relaxations, the points of both curves, and the searches for lower electronic states (216 atoms): 657 s on one H100.", "HSE06 relaxation of the perfect supercell, and band edges in the primitive cell, in our DFT code (216 atoms): 21 s on one H100.", "HSE06 electron–phonon couplings with the band edges in our DFT code (216 atoms): 442 s on one H100.", "DD-r²SCAN in our DFT code: both charges' relaxations, the points of both curves, and the searches for lower electronic states (216 atoms): 1,931 s on one H100.", "DD-r²SCAN relaxation of the perfect supercell, and band edges in the primitive cell, in our DFT code (216 atoms): 28 s on one H100.", "HISS in our DFT code: both charges' relaxations, the points of both curves, and the searches for lower electronic states (216 atoms): 778 s on one H100.", "HISS relaxation of the perfect supercell, and band edges in the primitive cell, in our DFT code (216 atoms): 27 s on one H100.", "r²SCAN in our DFT code: both charges' relaxations, the points of both curves, and the searches for lower electronic states (216 atoms): 12,587 s on 32 vCPUs (AMD EPYC 9755).", "r²SCAN relaxation of the perfect supercell, and band edges in the primitive cell, in our DFT code (216 atoms): 150 s on 32 vCPUs (AMD EPYC 9755)."]}